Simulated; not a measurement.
{"formula": "RbGdNiO3", "space_group": "Cmcm", "property": "magnetic ground state among collinear orders", "method": {"name": "r²SCAN+U (U = 2.4 eV on Ni)", "program": "dft", "known_error": "On oxides and halides with a U in our tests, it told rightly whether a magnet has a net moment or is an antiferromagnet in 158 of 184, missed measured ordered moments by 0.3 μB on average, and gave an order to 10 of 11 that really have none. Its competing phases and elements may have used any of our builds. Put on one zero, their energies agreed within 0.13 meV per atom in nine of ten, but about one magnetic run in fifty ended in another state."}, "notes": ["The moments are spins alone, and a site's is that within a sphere whose radius is about 0.4 of its atom's shortest bond.", "A label such as O2 counts that element's sites, in the structure's order.", "In our tests on oxides, the gap in r²SCAN with a U missed measured ones by 0.5 eV on average, and was about as often too wide as too narrow."], "caution": "Some of these results are doubtful; see the notes after them.", "structure": {"cell": {"a": 3.53, "b": 12.688, "c": 9.312}, "sites": [["Rb", "4c", 0, 0.2807, 0.25], ["Gd", "4a", 0, 0, 0], ["Ni", "4c", 0, 0.5564, 0.25], ["O", "4c", 0, 0.9712, 0.25], ["O", "8f", 0, 0.3907, 0.5575]], "relaxed_in": "r²SCAN+U (U = 2.4 eV on Ni)", "starting_structure": "a calculated one from the Open Quantum Materials Database"}, "values": {"magnetic_order": "antiferromagnetic", "kind_of_order_is_decided_in_this_method": true, "net_moment_μB_per_formula_unit": 0.0, "site_moments_μB": {"Gd": [6.85, -6.85], "Ni": [1.57, -1.57], "O2": [0.06, -0.06]}, "list_of_orders": [{"order": "the ground state's order (spins opposed in all of the Ni–Ni pairs at 3.53 Å, all at 4.88 Å, half at 6.60 Å, none of the Gd–Gd pairs at 4.66 Å, half of the Gd–Ni pairs at 3.01 Å and all at 6.09 Å)", "energy_meV_per_magnetic_atom": -19.5}, {"order": "spins opposed in all of the Ni–Ni pairs at 3.53 Å, all at 4.88 Å, half at 6.60 Å, none of the Gd–Gd pairs at 4.66 Å, half of the Gd–Ni pairs at 3.01 Å and none at 6.09 Å", "energy_meV_per_magnetic_atom": -19.5}, {"order": "spins opposed in all of the Ni–Ni pairs at 3.53 Å, none at 4.88 Å, half at 6.60 Å, all of the Gd–Gd pairs at 4.66 Å, half of the Gd–Ni pairs at 3.01 Å and half at 6.09 Å", "energy_meV_per_magnetic_atom": -19.4}, {"order": "Gd opposed to Ni (spins opposed in none of the Ni–Ni pairs at 3.53 Å, none at 4.88 Å, none at 6.60 Å, none of the Gd–Gd pairs at 4.66 Å, all of the Gd–Ni pairs at 3.01 Å and all at 6.09 Å)", "energy_meV_per_magnetic_atom": -18.4}, {"order": "parallel spins", "energy_meV_per_magnetic_atom": 0}]}, "ground_state": {"method": "r²SCAN+U", "program": "dft", "energy_above_hull_meV_per_atom": 146}, "notes_on_the_results": {"notes": ["By their coarse meshes of k-points, the list's energies can be several meV off.", "Ni spins are opposed in all of the Ni–Ni pairs at 3.53 Å and in all at 4.87 Å. Gd spins are opposed in all of the Gd–Gd pairs at 3.53 Å and in none at 4.66 Å.", "This is the lowest state found from 11 collinear starts. The list's distances and energies, per Gd or Ni atom, are from rougher runs with fewer k-points, on the structure relaxed from parallel spins. With the two compared states relaxed and with the full k-points, this state lies 20 meV per Gd or Ni atom below parallel spins. In rougher runs, whose k-points may differ, another magnetic order lies only 1.1 meV per Gd or Ni atom above the one that is given, and has a gap in r²SCAN+U that is about 0.6 eV narrower. The list leaves out further states, from −18.4 up.", "The electrons with a U may settle in several states, and this is the lowest that a search found in this cell."]}}